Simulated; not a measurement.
{"formula": "Mo2N", "space_group": "I4_1/amd", "property": "the elastic constants, and the bulk, shear and Young's moduli", "method": {"name": "small strains, starting from the crystal as relaxed in r²SCAN", "program": "VASP 6.6.1", "run_in": "r²SCAN", "as_run": ["VASP strained the relaxed crystal, in r²SCAN."], "in_general": "The cell is strained slightly along each independent direction, its atoms are relaxed, and the elastic constants are read from the stresses, in the ground state's own method and magnetic order. The moduli are Hill's means for a dense polycrystal at 0 K. They say how a perfect crystal gives at first, and nothing of when it yields or breaks. Our DFT code, VASP or ABINIT gives the forces and stresses, and our own scripts fit the constants to them. Outside our DFT code they also relax the atoms, and they correct VASP's stress for its cutoff."}, "notes": ["VASP strained the relaxed crystal, in r²SCAN."], "caution": "Some of these results are doubtful; see the notes after them.", "values": {"bulk_modulus_in_GPa": 320, "shear_modulus_in_GPa": 95, "Young's_modulus_in_GPa": 258}, "structure": {"origin_choice": 2, "cell": {"a": 4.258, "c": 7.913}, "sites": [["Mo", "8e", 0, 0.25, 0.1391], ["N", "4a", 0, 0.75, 0.125]], "relaxed_in": "r²SCAN", "starting_structure": "a measured one from the Crystallography Open Database"}, "notes_on_the_results": {"notes": ["Elastic constants in GPa (atoms relaxed under strains of about 2%, x along a and y in the plane of a and b): C₁₁ = 565, C₁₂ = 161, C₁₃ = 252, C₃₃ = 425, C₄₄ = 47.4, C₆₆ = 163.", "A polycrystal, by Hill's mean: bulk modulus 320 GPa, shear modulus 94.5 GPa, Young's modulus 258 GPa, Poisson's ratio 0.37. The crystal is so anisotropic that the mean is only a rough guide, since Reuss's and Voigt's bounds put the shear modulus between 78.3 and 111 GPa.", "The constants are rough, as the different strains' results disagree by up to 40 GPa.", "A strain moves atoms by up to 0.06 Å, so a constant may depend on the strain's size."], "on_the_method": {"caveats": ["The constants are rough, as the different strains' results disagree by up to 40 GPa."]}}, "run_times": {"this_calculation": ["The learned potential PET-OMat, finite-difference Hessian to precondition DFT's relaxation, 5 runs (6 atoms): 8 to 14 s each on 4 vCPUs (Intel Xeon), summing to 50 s.", "VASP, r²SCAN relaxation in a fixed cell for the elastic constants, 3 runs (6 atoms, 16×16×16 k-mesh): from 13 min (4 steps) to 51 min (9 steps) on 32 vCPUs, summing to 1.9 h.", "VASP, r²SCAN relaxation in a fixed cell for the elastic constants, 2 runs (6 atoms, 16×16×16 k-mesh, 3 steps): 9.0 to 16 min each on 16 vCPUs (AMD EPYC).", "VASP, r²SCAN single point for the elastic constants (6 atoms, 16×16×16 k-mesh): 2.9 min on 16 vCPUs (AMD EPYC).", "Together these used 67 vCPU-hours."]}}